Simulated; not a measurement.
{"material": "SrCd2Ga2", "space_group": "I4/mmm (139)", "method": "Plane-wave PAW DFT in our DFT code, on a perfect, fully ordered crystal, which may really be disordered, or stable only at another pressure or temperature. The main method, r²SCAN, relaxed it at 0 K within its space group, and searched its primitive cell for a lower electronic or magnetic state. Its Fermi surface is in r²SCAN, PBEsol, LAK (the meta-GGA of Lebeda, Aschebrock and Kümmel), HSE06 and r²SCAN with spin–orbit coupling, all from that structure and any moments, with no further search. Spin–orbit coupling is left out unless it's named. The interpolated bands were cut into sheets at a row of energies, for a thermal mean at 295 K, and Chambers's formula was summed over the electrons' semiclassical orbits on them, without magnetic breakdown. Except in any section on phonons, the scattering isn't calculated. Every state is assumed to have either the same mean free path λ or the same relaxation time, whose size then cancels from the weak-field Hall coefficient.", "definitions": "The Hall tensor R is that of E = (R B) × J, and is negative for electrons. Its mean is a third of its trace. The Hall density is 1/|eR|, from that mean, and counts the carriers only for a single round pocket. ρλ is the resistivity times an equal path, and its mean is that of the mean conductivity. The Hall mobility is the size of the mean R over the mean resistivity, so in an anisotropic metal it mixes directions. It's left out where the anisotropy is extreme, or puts it above the mobility for every choice of axes. The ballistic conductance is per area of the named plane. x lies along a, y in the plane of a and b, and z at right angles to both.", "tests": "Our tests, as shares of a Hall tensor's largest component (or of 0.5e-10 m³/C, if that is more), for assumed scattering: in the main method, finer meshes and sheets moved about 4,000 metals' tensors at 0 K by a median 0.3%, about one in 100 by over 10%, and the worst by 56%. Our own sum over the triangles stands in for the orbits where the usual sheets failed, where ρλ differs over tenfold between directions, or where the tensors at 0 and 295 K lie very far apart. In PBEsol, VASP with BoltzTraP2 repeated 131 cells of up to 8 atoms within a median 2.5% for equal paths and 5% for equal times, though a tenth were over about 20% off, and the worst 73%. The finer settings moved the mean transverse magnetoresistance at 100 T nm by a median 0.3% of itself and up to 20%, where it's over 0.001%. HSE06's k-mesh is twice as coarse as the others', and neither it nor the phonons' meshes were tested.", "lab_check": "Our Hall coefficients missed their lab check, which was fixed beforehand for equal paths. In 15 nonmagnetic compounds at room temperature, two of them silicides and none an aluminide, the main method's differed from the measured ones by a median 59%, with one sign wrong, and 5 of 14 elements' signs were wrong too. For equal times the compounds' differed by 57%, with no sign wrong. With the phonons' own scattering they differed by 39%, with no sign wrong, in the 14 that gave a value. Most of the measurements are of films or were read off figures, and three doubtful ones were left out. Other studies of three of our worst misses, which we looked for only afterwards, differ from those used by up to tenfold and lie nearer to ours, so these figures may overstate our errors up to twofold.", "doubts": ["Some of these results are doubtful; see the notes after them."], "with_the_phonons'_scattering": "Its phonons weren't calculated, so its stability is unchecked too.", "Hall_coefficient_at_295_K_for_assumed_scattering_1e-10_m3_C": {"r²SCAN": {"equal_mean_free_paths": {"field along a": 2.25, "field along c": 1.02, "mean": 1.84}, "equal_relaxation_times": {"field along a": 1.1, "field along c": 0.014, "mean": 0.741}}, "PBEsol": {"equal_mean_free_paths": {"field along a": 2.17, "field along c": 0.875, "mean": 1.74}, "equal_relaxation_times": {"field along a": 1.57, "field along c": 0.327, "mean": 1.16}}, "LAK": {"equal_mean_free_paths": {"field along a": 2.27, "field along c": 0.99, "mean": 1.85}, "equal_relaxation_times": {"field along a": 0.682, "field along c": -0.355, "mean": 0.336}}, "HSE06": {"equal_mean_free_paths": {"field along a": 2.21, "field along c": 1.17, "mean": 1.86}, "equal_relaxation_times": {"field along a": 0.764, "field along c": 0.087, "mean": 0.538}}, "r²SCAN with spin–orbit coupling": {"equal_mean_free_paths": {"field along a": 2.26, "field along c": 1.02, "mean": 1.85}, "equal_relaxation_times": {"field along a": 1.09, "field along c": -0.025, "mean": 0.722}}}, "its_mean_for_equal_paths": {"sign": "All 5 methods with a value have it positive, though they share that assumption.", "range_across_methods_1e-10_m3_C": 0.12, "as_percent_of_their_mean_size": 6.6}, "from_that_mean": {"r²SCAN": {"sign": "as of holes", "Hall_density_1e22_per_cm3": 3.4, "Hall_density_per_atom": 0.795, "Hall_mobility_for_each_nm_of_path_cm2_V_s": 1.24}, "PBEsol": {"sign": "as of holes", "Hall_density_1e22_per_cm3": 3.59, "Hall_density_per_atom": 0.839, "Hall_mobility_for_each_nm_of_path_cm2_V_s": 1.2}, "LAK": {"sign": "as of holes", "Hall_density_1e22_per_cm3": 3.38, "Hall_density_per_atom": 0.791, "Hall_mobility_for_each_nm_of_path_cm2_V_s": 1.24}, "HSE06": {"sign": "as of holes", "Hall_density_1e22_per_cm3": 3.35, "Hall_density_per_atom": 0.783, "Hall_mobility_for_each_nm_of_path_cm2_V_s": 1.26}, "r²SCAN with spin–orbit coupling": {"sign": "as of holes", "Hall_density_1e22_per_cm3": 3.38, "Hall_density_per_atom": 0.79, "Hall_mobility_for_each_nm_of_path_cm2_V_s": 1.24}}, "by_band_in_r²SCAN_for_equal_paths": {"about": "The bands near the Fermi level, upwards in energy, but for those with next to no part. Two that a screw axis sticks together on a face of the zone count as one.", "bands": [{"percent_of_the_conductivity": 9.9, "part_of_the_mean_Hall_coefficient_1e-10_m3_C": 0.783}, {"percent_of_the_conductivity": 53.9, "part_of_the_mean_Hall_coefficient_1e-10_m3_C": 2.28}, {"percent_of_the_conductivity": 36.1, "part_of_the_mean_Hall_coefficient_1e-10_m3_C": -1.23}]}, "magnetoresistance": {"about": "The rise of the resistivity in a field, in % and to no finer than 0.001, for equal paths. It depends only on the field times the path. A mean is over fields and currents along x, y and z. These values have no lab check.", "transverse_mean": {"r²SCAN": {"100 T nm": 0.88, "1000 T nm": 29.0}, "PBEsol": {"100 T nm": 0.98, "1000 T nm": 30.0}, "LAK": {"100 T nm": 0.83, "1000 T nm": 28.0}, "HSE06": {"100 T nm": 0.86, "1000 T nm": 29.0}, "r²SCAN with spin–orbit coupling": {"100 T nm": 0.85, "1000 T nm": 29.0}}, "longitudinal_mean": {"r²SCAN": {"100 T nm": 0.3, "1000 T nm": 8.8}, "PBEsol": {"100 T nm": 0.3, "1000 T nm": 8.7}, "LAK": {"100 T nm": 0.28, "1000 T nm": 9.0}, "HSE06": {"100 T nm": 0.29, "1000 T nm": 8.9}, "r²SCAN with spin–orbit coupling": {"100 T nm": 0.26, "1000 T nm": 8.6}}, "in_r²SCAN_at_100_T_nm": {"field along x": {"current along x": 0.29, "current along y": 0.52, "current along z": 1.6}, "field along y": {"current along x": 0.52, "current along y": 0.29, "current along z": 1.6}, "field along z": {"current along x": 0.5, "current along y": 0.5, "current along z": 0.32}}}, "Fermi_surface": {"r²SCAN": {"rho_lambda_1e-16_ohm_m2": {"along a": 17.5, "along c": 11.3, "mean": 14.8}, "mean_speed_1e5_m_s": 9.7, "ballistic_conductance_1e15_S_m2": {"(001)": 0.592, "(100)": 0.45, "(110)": 0.455, "(101)": 0.481, "(111)": 0.467}}, "PBEsol": {"rho_lambda_1e-16_ohm_m2": {"along a": 17.3, "along c": 11.0, "mean": 14.5}, "mean_speed_1e5_m_s": 9.39, "ballistic_conductance_1e15_S_m2": {"(001)": 0.608, "(100)": 0.455, "(110)": 0.463, "(101)": 0.489, "(111)": 0.476}}, "LAK": {"rho_lambda_1e-16_ohm_m2": {"along a": 17.5, "along c": 11.5, "mean": 14.9}, "mean_speed_1e5_m_s": 9.65, "ballistic_conductance_1e15_S_m2": {"(001)": 0.583, "(100)": 0.45, "(110)": 0.455, "(101)": 0.48, "(111)": 0.467}}, "HSE06": {"rho_lambda_1e-16_ohm_m2": {"along a": 17.4, "along c": 11.3, "mean": 14.7}, "mean_speed_1e5_m_s": 10.6, "ballistic_conductance_1e15_S_m2": {"(001)": 0.594, "(100)": 0.453, "(110)": 0.458, "(101)": 0.484, "(111)": 0.47}}, "r²SCAN with spin–orbit coupling": {"rho_lambda_1e-16_ohm_m2": {"along a": 17.5, "along c": 11.4, "mean": 14.9}, "mean_speed_1e5_m_s": 9.64, "ballistic_conductance_1e15_S_m2": {"(001)": 0.589, "(100)": 0.45, "(110)": 0.454, "(101)": 0.48, "(111)": 0.467}}}, "at_0_K": {"Hall_coefficient_1e-10_m3_C": {"r²SCAN": {"equal_mean_free_paths": {"field along a": 2.25, "field along c": 1.01, "mean": 1.84}, "equal_relaxation_times": {"field along a": 1.15, "field along c": 0.063, "mean": 0.789}}}, "largest_change_of_a_component_with_finer_meshes_and_sheets_in_r²SCAN": {"equal_mean_free_paths": {"1e-10_m3_C": 0.003, "percent_of_the_largest_component": 0.1}, "equal_relaxation_times": {"1e-10_m3_C": 0.002, "percent_of_the_largest_component": 0.2}}}, "copper_calculated_likewise": {"Hall_coefficient_at_295_K_1e-10_m3_C": {"with_the_phonons'_scattering": {"r²SCAN": -0.399, "PBEsol": -0.389, "RPBE": -0.477}, "equal_mean_free_paths": {"r²SCAN": -0.357, "PBEsol": -0.358, "LAK": -0.35, "HSE06": -0.375}, "equal_relaxation_times": {"r²SCAN": -0.452, "PBEsol": -0.453, "LAK": -0.444, "HSE06": -0.472}}, "transverse_magnetoresistance_at_100_T_nm_percent": {"r²SCAN": 0.027, "PBEsol": 0.027, "LAK": 0.027, "HSE06": 0.028}}, "structure_in_r²SCAN": {"conventional_cell": {"lengths_A": [4.5319, 4.5319, 11.3875], "angles_deg": [90.0, 90.0, 90.0]}, "primitive_vectors_A": [[-2.2659, 2.2659, 5.6938], [2.2659, -2.2659, 5.6938], [2.2659, 2.2659, -5.6938]], "fractional_sites": [["Sr", 0.0, 0.0, 0.0], ["Cd", 0.75, 0.25, 0.5], ["Cd", 0.25, 0.75, 0.5], ["Ga", 0.3911, 0.3911, 0.0], ["Ga", 0.6089, 0.6089, 0.0]]}, "notes_on_the_results": {"doubts": ["In HSE06 the program warned of a possible lower state, with a gap or unpaired spins, though true metals can get that warning too. None was searched for."]}, "run_times": ["r²SCAN relaxation of the crystal, with a search for lower electronic states, in our DFT code (5 atoms): 448 s on 32 vCPUs (Intel Xeon).", "r²SCAN Fermi sheets at 295 K, with their orbits in a magnetic field, in our DFT code (5 atoms): 457 s on 16 vCPUs (Intel Xeon).", "r²SCAN Fermi sheets at 0 K, with their orbits in a magnetic field, in our DFT code, 2 runs (5 atoms): 44 to 220 s each on 16 vCPUs (Intel Xeon).", "PBEsol Fermi sheets at 295 K, with their orbits in a magnetic field, in our DFT code (5 atoms): 176 s on 16 vCPUs (AMD EPYC).", "LAK Fermi sheets at 295 K, with their orbits in a magnetic field, in our DFT code (5 atoms): 339 s on 16 vCPUs (Intel Xeon).", "HSE06 Fermi sheets at 295 K, with their orbits in a magnetic field, in our DFT code (5 atoms): 269 s on 16 vCPUs (Intel Xeon).", "r²SCAN with spin–orbit coupling Fermi sheets at 295 K, with their orbits in a magnetic field, in our DFT code (5 atoms): 133 s on 16 vCPUs (AMD EPYC)."]}